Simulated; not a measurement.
{"formula": "Sc6Ni5Ag", "space_group": "Cmmm", "property": "Bader charges", "method": {"name": "r²SCAN, with Bader's analysis of the density", "program": "our DFT code", "known_error": "In our tests on over 100 crystals, our DFT code's and VASP's mean charges of an element differed by 0.01 e in the median, and by about 0.3 e at most, in perchlorates, where our DFT code's match a calculation with all the electrons."}, "notes": ["Sites are numbered by element in the order of the structure's list, and are given only where an element's atoms differ by 0.05 e or more.", "A Bader charge is not an oxidation state: in a salt it's usually smaller, and in an alloy it also counts how the atoms share the space.", "Our own script averages the atoms' charges, and gives any maximum of the density on a bond between two like atoms of a non-metal or metalloid to those atoms.", "Electrons between the atoms, as in an electride, count as an atom's unless the density has a maximum there."], "values": {"mean_charges_e": {"Sc": 1.49, "Ni": -1.51, "Ag": -1.4}, "charges_of_unlike_sites_e": {"Ni1": -1.49, "Ni2": -1.57, "Ni3": -1.47}, "mean_basin_volumes_Å3": {"Sc": 11.1, "Ni": 21.1, "Ag": 24.0}}, "structure": {"cell": {"a": 4.517, "b": 13.529, "c": 6.404}, "sites": [["Sc", "4k", 0, 0, 0.2379], ["Sc", "8n", 0, 0.3281, 0.2444], ["Ni", "2b", 0.5, 0, 0], ["Ni", "4i", 0, 0.1639, 0], ["Ni", "4j", 0, 0.1679, 0.5], ["Ag", "2c", 0.5, 0, 0.5]], "relaxed_in": "r²SCAN", "starting_structure": "a calculated one from the Alexandria database"}, "ground_state": {"method": "r²SCAN", "program": "our DFT code", "energy_above_hull_meV_per_atom": 25, "magnetic_order": "none"}, "run_times": {"this_property": ["Our DFT code, r²SCAN single point with Bader charges (12 atoms, 432 k-points): 69 s on 4 vCPUs (Intel Xeon)."]}}